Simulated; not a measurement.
{"formula": "CaSiO3", "space_group": "C2/c", "property": "point defect", "of": {"defect": "N on O's site", "site": ["O", "8f", 0.1116, 0.3061, 0.7477]}, "method": {"name": "HSE06 supercell at one k-point, with the atoms held where r²SCAN left them after a search in PBEsol, and corrected for its size", "program": "VASP 6.6.1, with our DFT code for the band gap and the permittivities, and pydefect 0.10.1 for the correction", "known_error": "Only two deep acceptors' levels were checked, which were 0.06 and 0.13 eV deeper than measured."}, "notes": ["Charges from +1 to −1 were calculated, in a supercell of 90 atoms whose images lie 10.5 Å apart. There, at one mean-value k-point, away from Γ, VASP relaxed eleven defect structures with PBEsol, and then, with r²SCAN, the best at each charge that the defect held. A relaxation stops, often at its first step in the second functional, once it is predicted to gain under 4 meV more in the first or 8 meV in the second, and that gain is counted. One that runs out of steps may have up to 50 meV left. The size correction (after Kumagai and Oba) uses a static permittivity of 7.6 to 10.4 by axis. Of three sites it is on the one that is lowest at a charge of −1, by 1.06 and 1.09 eV in PBEsol. Its other charges were started only there, and on another site its levels may differ. Of the five sites that O has, only three were calculated.", "Only the nearest neighbours are listed, so longer bonds may be left out.", "The remaining notes are on the crystal's structure and ground state.", "A real form can lie above another if it is made at high pressure or temperature. DFT can also misrank two forms, as r²SCAN puts rutile above anatase, and hcp Co above bcc.", "The gap in r²SCAN is typically 20 to 30% too narrow, by our tests."], "caution": "Some of these results are doubtful; see the notes after them.", "values": {"host_band_gap_eV": 6.54, "stable_charges": [0, -1], "further_charges_may_be_stable": true, "transition_levels": [{"charges": "0/-1", "above_valence_band_eV": 2.14, "below_conduction_band_eV": 4.4}]}, "structure": {"cell": {"a": 11.806, "b": 6.846, "c": 10.513, "beta": 111.26}, "sites": [["Ca", "4c", 0.25, 0.25, 0], ["Ca", "8f", 0.0869, 0.2407, 0.499], ["Si", "4e", 0, 0.8407, 0.25], ["Si", "8f", 0.1281, 0.4528, 0.2447], ["O", "4e", 0, 0.3581, 0.25], ["O", "8f", 0.0499, 0.0558, 0.8948], ["O", "8f", 0.1116, 0.3061, 0.7477], ["O", "8f", 0.1277, 0.4043, 0.096], ["O", "8f", 0.2293, 0.3989, 0.3876]], "relaxed_in": "r²SCAN", "starting_structure": "a measured one from the Crystallography Open Database"}, "ground_state": {"method": "r²SCAN", "program": "our DFT code", "energy_above_hull_meV_per_atom": 17, "magnetic_order": "none"}, "notes_on_the_results": {"notes": ["VASP then ran HSE06 on three of the defect's structures and on the perfect cell, with the atoms held. Those are the states that were stable in r²SCAN or might become so, and the hybrid hasn't tested any other charge. The valence-band top is the perfect cell's highest level, moved by r²SCAN's step from its k-point to the true top, and the gap of 6.5 eV is HSE06's by our DFT code.", "The study in r²SCAN has these doubts. At a charge of +1, but for the move of the valence-band top to HSE06's, holes are bound hardly more deeply than in the perfect crystal, if at all, and may lie on the host. So that charge isn't counted. Whether a charge more positive than 0 is stable isn't known, since that turns on an energy that this method can't give. The hybrid ran only on its structures, so a level beside a charge of +1 isn't settled here either.", "As the Fermi level rises through the gap, the defect's charge goes from 0 to −1. (0/−1) lies 2.14 eV above the valence-band top and 4.40 eV below the conduction-band bottom. No positive state was found to be stable in the gap (though the crossing (+1/0) lies only 0.13 eV inside the valence band).", "Counting from the valence-band top, the study from r²SCAN's energies, in the same gap, has (+1/0) at 0.49 eV; (0/−1) at 2.27 eV. Not all of that study's levels are settled.", "At a charge of −1, it has 2 Si at 1.67 Å and 2 Ca at 2.43 Å, where O had 2 Si at 1.66 Å and 2 Ca at 2.56 to 2.59 Å. At a charge of 0, with one unpaired electron and 64% of the atoms' spin on one N, it has 2 Si at 1.71 Å, where O had 2 Si at 1.66 Å.", "At a charge of +1, HSE06 leaves a force of 1.0 eV/Å, net of any in the perfect cell, on an atom of a localised state that misses being stable by 0.13 eV, so that state might gain up to some tenths of an eV by relaxing.", "HSE06 often makes so wide a gap too narrow, by a few tenths of an eV or, in the widest, by over 2 eV, so levels may lie further from one edge or both than is given, and one just inside the true gap may be missed.", "The remaining notes are on the crystal's structure and ground state.", "The crystal lies 17 meV per atom above another structure of this formula, a measured one (COD 9005777) in space group P-1."]}, "run_times": {"this_property": ["Our DFT code, r²SCAN single point (30 atoms, 24 k-points): 11 s on 4 vCPUs (AMD EPYC).", "Our DFT code, HSE06 single point with band energies (30 atoms, 15 k-points, bands at 1 k-point): 64 s on 16 vCPUs (AMD EPYC).", "Our DFT code, r²SCAN single point with band energies (30 atoms, 63 k-points, bands at 4 k-points): 11 s on 16 vCPUs (AMD EPYC).", "Our DFT code, r²SCAN DFPT Γ-point phonons, permittivity and Born charges with their ground state (30 atoms, 24 k-points, further k-points of its own for the field's response): 6 s on one H100 GPU.", "pydefect, finite-size charge corrections, 12 runs: 2 to 3 s each on 4 vCPUs (AMD EPYC), summing to 27 s.", "Its runs, timed or not, include those on the perfect crystal, and the semilocal search for the defect's structures."]}}